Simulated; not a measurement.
{"formula": "Ba2MgAg3In4", "space_group": "P-4m2", "property": "electric field gradients and quadrupole couplings", "method": {"name": "r²SCAN", "program": "dft", "known_error": "In our tests on 74 crystals, 83 quadrupole couplings of various elements lay typically 10% from the measured ones, and within 25% four times in five, though small ones can be far off."}, "notes": ["The gradients are for atoms at rest. Vzz is the tensor's principal value of largest size. A coupling is the size of eQVzz/h, for the isotope's tabulated quadrupole moment Q (Stone, IAEA, INDC(NDS)-0833, 2021). A site's number counts its element's sites in the structure's order.", "Spin–orbit coupling is left out, which can move the gradients at and beside In. In our tests it moved some heavy elements' by next to nothing, and Bi's in Bi₂Se₃ by over half."], "caution": "Some of these results are doubtful; see the notes after them.", "structure": {"cell": {"a": 4.768, "c": 12.105}, "sites": [["Ba", "2g", 0, 0.5, 0.253], ["Mg", "1a", 0, 0, 0], ["Ag", "1b", 0.5, 0.5, 0], ["Ag", "2g", 0, 0.5, 0.6319], ["In", "1c", 0.5, 0.5, 0.5], ["In", "1d", 0, 0, 0.5], ["In", "2g", 0, 0.5, 0.8657]], "relaxed_in": "r²SCAN", "starting_structure": "a calculated one from the Alexandria database"}, "values": {"sites": {"Ba": {"Vzz_1e21_V_per_m2": 3.77, "asymmetry": 0.17, "isotope": "137Ba", "quadrupole_coupling_size_MHz": 21.5, "highest_NQR_line_MHz": 10.8}, "Mg": {"Vzz_1e21_V_per_m2": -0.51, "asymmetry": 0.0, "isotope": "25Mg", "quadrupole_coupling_size_MHz": 2.43, "highest_NQR_line_MHz": 0.73}, "Ag1": {"Vzz_1e21_V_per_m2": 0.42, "asymmetry": 0.0}, "Ag2": {"Vzz_1e21_V_per_m2": -1.63, "asymmetry": 0.35}, "In1": {"Vzz_1e21_V_per_m2": -5.38, "asymmetry": 0.0, "Vzz_axis": "along c", "isotope": "115In", "quadrupole_coupling_size_MHz": 100, "highest_NQR_line_MHz": 16.7}, "In2": {"Vzz_1e21_V_per_m2": -5.52, "asymmetry": 0.0, "Vzz_axis": "along c", "isotope": "115In", "quadrupole_coupling_size_MHz": 103, "highest_NQR_line_MHz": 17.2}, "In3": {"Vzz_1e21_V_per_m2": -3.9, "asymmetry": 0.79, "Vzz_axis": "at right angles to c", "isotope": "115In", "quadrupole_coupling_size_MHz": 72.7, "highest_NQR_line_MHz": 11.5}}}, "ground_state": {"method": "r²SCAN", "program": "dft", "energy_above_hull_meV_per_atom": 87, "magnetic_order": "none"}, "notes_on_the_results": {"notes": ["At In3, a coarser mesh of k-points changes the gradient by 5%.", "By Löwdin's projections, In1's p orbital along the axis of Vzz holds 0.83 electrons, and the two across it 0.69 each on average; In2's p orbital along the axis of Vzz holds 0.83 electrons, and the two across it 0.69 each on average; In3's p orbital along the axis of Vzz holds 0.96 electrons, and the two across it 0.86 each on average. These counts move charge from anions to cations, so they compare only between sites with like neighbours, and to about 0.03 electron. In our tests an imbalance of under 0.2 electron followed the gradient poorly.", "At Ba, Mg, Ag1 and Ag2, a coarser mesh of k-points may change the gradient by up to a quarter, or by 0.04 × 10²¹ V/m² where it is small."]}, "run_times": {"this_property": ["r²SCAN single point with electric field gradients, 2 runs (10 atoms): 10 s (726 k-points) and 15 s (1,440 k-points) on 16 vCPUs (AMD EPYC).", "r²SCAN single point (10 atoms, 300 k-points): 77 s on 4 vCPUs (Intel Xeon).", "Together these used 12 vCPU-minutes."]}}